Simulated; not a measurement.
{"series": "A film of a wurtzite-type crystal (0001), 8 cation planes thick, at the polar bulk's lattice, on Pt(111) and under Ti-ended TiN(111)", "what_changes": "the film", "about": "These values are gathered from the members' own records, and the series may have further members that aren't given here. A pair of members is compared in the methods that have both. The methods disagree on it if two put it in opposite orders, each by more than any stated margin, and it's otherwise too close to tell if one is within that margin. Signs are counted likewise. A percentage is null where the mean size is within the margin. Agreement between methods doesn't show that they're right.", "quantities": [{"quantity": "the electron barrier at the top electrode, with the polarisation pointing towards it, with HSE06's band edges, in eV", "methods_and_checks": ["Each is a shorted, periodic stack at 0 K, relaxed in r²SCAN+rVV10 in VASP from one domain, with interfaces that the learned potential PET-MAD proposed. The other methods are single points on that structure. The electrodes are strained onto the film, by amounts and in cells that can differ between members. An alloy is one ordered arrangement. A stack with an electrode of pure Fe, Co or Ni has collinear spin, and any other has no spin, even if it's magnetic. A barrier is the distance from the Fermi level to the film's band edge, extrapolated to its outermost cations along the straight line of the electrostatic potential at its middle's atoms, whose slope is the field. In a polar (001) fluorite that line is fitted with a tail from each face, which falls to 31% a plane, so its field is the one that the middle would have without the faces' distortions. The values with HSE06's edges are r²SCAN+rVV10's, moved by HSE06's shift of the edge in the film's bulk, so for one bulk their changes are r²SCAN+rVV10's own. These ideal interfaces miss our marks against measured ones, which are rough, oxidised and full of defects. Our 52 barriers with HSE06's edges are a mean of 0.6 eV (28%) off, counting three that we couldn't calculate as wholly wrong, and their changes between electrodes 0.47 eV (94%), with 71% of signs right. In GaN the Fermi level always came out too near the valence band, by up to 1.2 eV. In our own tests, HSE06 in the whole stack differed from its edges alone by a mean of 0.15 eV, and by up to 0.7 (25%). An electrode twice as thick moved two stacks' barriers by up to 0.07 eV (3%), and Quantum ESPRESSO matched VASP's PBEsol barriers to a mean of 0.01 eV (under 1%). Faces of nearly the same energy can have very different barriers, and the search can miss a lower one. Between HfO₂, Hf₀.₅Zr₀.₅O₂ and ZrO₂ on one electrode, beyond the usual shift between those films, 30% of the barriers differed by over 0.25 eV (14% of their mean), and the worst by 2.5 eV, which can reverse the change on switching. So such a difference may come from the face that was found, and not from the film or electrode."], "members": [{"member": "AlN", "note": "Its cell has 25 Å², with an electrode strained by up to 4%. The film is reconstructed at the face that the polarisation points towards, which can move a barrier by several tenths of an eV. It has doubts on a distorted electrode.", "HSE06's edges on r²SCAN+rVV10's line-up": 2.67}, {"member": "Al₀.₆₇Sc₀.₃₃N", "note": "Its cell has 28 Å², with an electrode strained by up to 6%.", "HSE06's edges on r²SCAN+rVV10's line-up": 2.08}]}, {"quantity": "the electron barrier at the top electrode, with the polarisation pointing towards it, in eV", "methods_and_checks": ["Each is a shorted, periodic stack at 0 K, relaxed in r²SCAN+rVV10 in VASP from one domain, with interfaces that the learned potential PET-MAD proposed. The other methods are single points on that structure. The electrodes are strained onto the film, by amounts and in cells that can differ between members. An alloy is one ordered arrangement. A stack with an electrode of pure Fe, Co or Ni has collinear spin, and any other has no spin, even if it's magnetic. A barrier is the distance from the Fermi level to the film's band edge, extrapolated to its outermost cations along the straight line of the electrostatic potential at its middle's atoms, whose slope is the field. In a polar (001) fluorite that line is fitted with a tail from each face, which falls to 31% a plane, so its field is the one that the middle would have without the faces' distortions. These ideal interfaces miss our marks against measured ones, which are rough, oxidised and full of defects. Our 52 barriers with HSE06's edges are a mean of 0.6 eV (28%) off, counting three that we couldn't calculate as wholly wrong, and their changes between electrodes 0.47 eV (94%), with 71% of signs right. In GaN the Fermi level always came out too near the valence band, by up to 1.2 eV. In our own tests, HSE06 in the whole stack differed from its edges alone by a mean of 0.15 eV, and by up to 0.7 (25%). An electrode twice as thick moved two stacks' barriers by up to 0.07 eV (3%), and Quantum ESPRESSO matched VASP's PBEsol barriers to a mean of 0.01 eV (under 1%). Faces of nearly the same energy can have very different barriers, and the search can miss a lower one. Between HfO₂, Hf₀.₅Zr₀.₅O₂ and ZrO₂ on one electrode, beyond the usual shift between those films, 30% of the barriers differed by over 0.25 eV (14% of their mean), and the worst by 2.5 eV, which can reverse the change on switching. So such a difference may come from the face that was found, and not from the film or electrode."], "members": [{"member": "AlN", "note": "Its cell has 25 Å², with an electrode strained by up to 4%. The film is reconstructed at the face that the polarisation points towards, which can move a barrier by several tenths of an eV. It has doubts on a distorted electrode.", "r²SCAN+rVV10": 2.58, "PBEsol": 2.15, "LDA": 2.24, "RPBE": 2.23, "TASK": 3.38}, {"member": "Al₀.₆₇Sc₀.₃₃N", "note": "Its cell has 28 Å², with an electrode strained by up to 6%.", "r²SCAN+rVV10": 1.74, "PBEsol": 1.43, "LDA": 1.37, "RPBE": 1.55, "TASK": 2.12}], "agreement": {"margin": 0.05, "all methods": {"on_each_member's_sign": {"agree": 2, "disagree": 0}, "on_each_pair's_order": {"agree": 1, "disagree": 0}}, "PBEsol against r²SCAN+rVV10": {"on_each_member's_sign": {"agree": 2, "disagree": 0}, "on_each_pair's_order": {"agree": 1, "disagree": 0}, "mean_difference": -0.37, "mean_absolute_difference_as_percent_of_the_mean_size": 17.1, "mean_absolute_difference_in_changes_between_members_as_percent_of_their_mean_size": 14.3}, "LDA against r²SCAN+rVV10": {"on_each_member's_sign": {"agree": 2, "disagree": 0}, "on_each_pair's_order": {"agree": 1, "disagree": 0}, "mean_difference": -0.355, "mean_absolute_difference_as_percent_of_the_mean_size": 16.4, "mean_absolute_difference_in_changes_between_members_as_percent_of_their_mean_size": 3.6}, "RPBE against r²SCAN+rVV10": {"on_each_member's_sign": {"agree": 2, "disagree": 0}, "on_each_pair's_order": {"agree": 1, "disagree": 0}, "mean_difference": -0.27, "mean_absolute_difference_as_percent_of_the_mean_size": 12.5, "mean_absolute_difference_in_changes_between_members_as_percent_of_their_mean_size": 19.0}, "TASK against r²SCAN+rVV10": {"on_each_member's_sign": {"agree": 2, "disagree": 0}, "on_each_pair's_order": {"agree": 1, "disagree": 0}, "mean_difference": 0.59, "mean_absolute_difference_as_percent_of_the_mean_size": 27.3, "mean_absolute_difference_in_changes_between_members_as_percent_of_their_mean_size": 50.0}}}, {"quantity": "the electron barrier at the top electrode, with the polarisation pointing away from it, with HSE06's band edges, in eV", "methods_and_checks": ["Each is a shorted, periodic stack at 0 K, relaxed in r²SCAN+rVV10 in VASP from one domain, with interfaces that the learned potential PET-MAD proposed. The other methods are single points on that structure. The electrodes are strained onto the film, by amounts and in cells that can differ between members. An alloy is one ordered arrangement. A stack with an electrode of pure Fe, Co or Ni has collinear spin, and any other has no spin, even if it's magnetic. A barrier is the distance from the Fermi level to the film's band edge, extrapolated to its outermost cations along the straight line of the electrostatic potential at its middle's atoms, whose slope is the field. In a polar (001) fluorite that line is fitted with a tail from each face, which falls to 31% a plane, so its field is the one that the middle would have without the faces' distortions. The values with HSE06's edges are r²SCAN+rVV10's, moved by HSE06's shift of the edge in the film's bulk, so for one bulk their changes are r²SCAN+rVV10's own. These ideal interfaces miss our marks against measured ones, which are rough, oxidised and full of defects. Our 52 barriers with HSE06's edges are a mean of 0.6 eV (28%) off, counting three that we couldn't calculate as wholly wrong, and their changes between electrodes 0.47 eV (94%), with 71% of signs right. In GaN the Fermi level always came out too near the valence band, by up to 1.2 eV. In our own tests, HSE06 in the whole stack differed from its edges alone by a mean of 0.15 eV, and by up to 0.7 (25%). An electrode twice as thick moved two stacks' barriers by up to 0.07 eV (3%), and Quantum ESPRESSO matched VASP's PBEsol barriers to a mean of 0.01 eV (under 1%). Faces of nearly the same energy can have very different barriers, and the search can miss a lower one. Between HfO₂, Hf₀.₅Zr₀.₅O₂ and ZrO₂ on one electrode, beyond the usual shift between those films, 30% of the barriers differed by over 0.25 eV (14% of their mean), and the worst by 2.5 eV, which can reverse the change on switching. So such a difference may come from the face that was found, and not from the film or electrode."], "members": [{"member": "AlN", "note": "Its cell has 25 Å², with an electrode strained by up to 4%. The film is reconstructed at the face that the polarisation points towards, which can move a barrier by several tenths of an eV. It has doubts on a distorted electrode.", "HSE06's edges on r²SCAN+rVV10's line-up": 2.24}, {"member": "Al₀.₆₇Sc₀.₃₃N", "note": "Its cell has 28 Å², with an electrode strained by up to 6%.", "HSE06's edges on r²SCAN+rVV10's line-up": 1.04}]}, {"quantity": "the electron barrier at the top electrode, with the polarisation pointing away from it, in eV", "methods_and_checks": ["Each is a shorted, periodic stack at 0 K, relaxed in r²SCAN+rVV10 in VASP from one domain, with interfaces that the learned potential PET-MAD proposed. The other methods are single points on that structure. The electrodes are strained onto the film, by amounts and in cells that can differ between members. An alloy is one ordered arrangement. A stack with an electrode of pure Fe, Co or Ni has collinear spin, and any other has no spin, even if it's magnetic. A barrier is the distance from the Fermi level to the film's band edge, extrapolated to its outermost cations along the straight line of the electrostatic potential at its middle's atoms, whose slope is the field. In a polar (001) fluorite that line is fitted with a tail from each face, which falls to 31% a plane, so its field is the one that the middle would have without the faces' distortions. These ideal interfaces miss our marks against measured ones, which are rough, oxidised and full of defects. Our 52 barriers with HSE06's edges are a mean of 0.6 eV (28%) off, counting three that we couldn't calculate as wholly wrong, and their changes between electrodes 0.47 eV (94%), with 71% of signs right. In GaN the Fermi level always came out too near the valence band, by up to 1.2 eV. In our own tests, HSE06 in the whole stack differed from its edges alone by a mean of 0.15 eV, and by up to 0.7 (25%). An electrode twice as thick moved two stacks' barriers by up to 0.07 eV (3%), and Quantum ESPRESSO matched VASP's PBEsol barriers to a mean of 0.01 eV (under 1%). Faces of nearly the same energy can have very different barriers, and the search can miss a lower one. Between HfO₂, Hf₀.₅Zr₀.₅O₂ and ZrO₂ on one electrode, beyond the usual shift between those films, 30% of the barriers differed by over 0.25 eV (14% of their mean), and the worst by 2.5 eV, which can reverse the change on switching. So such a difference may come from the face that was found, and not from the film or electrode."], "members": [{"member": "AlN", "note": "Its cell has 25 Å², with an electrode strained by up to 4%. The film is reconstructed at the face that the polarisation points towards, which can move a barrier by several tenths of an eV. It has doubts on a distorted electrode.", "r²SCAN+rVV10": 2.14, "PBEsol": 1.83, "LDA": 1.95, "RPBE": 1.86, "TASK": 2.77}, {"member": "Al₀.₆₇Sc₀.₃₃N", "note": "Its cell has 28 Å², with an electrode strained by up to 6%.", "r²SCAN+rVV10": 0.7, "PBEsol": 0.53, "LDA": 0.5, "RPBE": 0.61, "TASK": 0.95}], "agreement": {"margin": 0.05, "all methods": {"on_each_member's_sign": {"agree": 2, "disagree": 0}, "on_each_pair's_order": {"agree": 1, "disagree": 0}}, "PBEsol against r²SCAN+rVV10": {"on_each_member's_sign": {"agree": 2, "disagree": 0}, "on_each_pair's_order": {"agree": 1, "disagree": 0}, "mean_difference": -0.24, "mean_absolute_difference_as_percent_of_the_mean_size": 16.9, "mean_absolute_difference_in_changes_between_members_as_percent_of_their_mean_size": 9.7}, "LDA against r²SCAN+rVV10": {"on_each_member's_sign": {"agree": 2, "disagree": 0}, "on_each_pair's_order": {"agree": 1, "disagree": 0}, "mean_difference": -0.195, "mean_absolute_difference_as_percent_of_the_mean_size": 13.7, "mean_absolute_difference_in_changes_between_members_as_percent_of_their_mean_size": 0.7}, "RPBE against r²SCAN+rVV10": {"on_each_member's_sign": {"agree": 2, "disagree": 0}, "on_each_pair's_order": {"agree": 1, "disagree": 0}, "mean_difference": -0.185, "mean_absolute_difference_as_percent_of_the_mean_size": 13.0, "mean_absolute_difference_in_changes_between_members_as_percent_of_their_mean_size": 13.2}, "TASK against r²SCAN+rVV10": {"on_each_member's_sign": {"agree": 2, "disagree": 0}, "on_each_pair's_order": {"agree": 1, "disagree": 0}, "mean_difference": 0.44, "mean_absolute_difference_as_percent_of_the_mean_size": 31.0, "mean_absolute_difference_in_changes_between_members_as_percent_of_their_mean_size": 26.4}}}, {"quantity": "the upward polarisation in the film's middle, as a share of the bulk's at the same strain, after relaxing from the upward state", "methods_and_checks": ["Each is a shorted, periodic stack at 0 K, relaxed in r²SCAN+rVV10 in VASP from one domain, with interfaces that the learned potential PET-MAD proposed. The other methods are single points on that structure. The electrodes are strained onto the film, by amounts and in cells that can differ between members. An alloy is one ordered arrangement. A stack with an electrode of pure Fe, Co or Ni has collinear spin, and any other has no spin, even if it's magnetic. The barriers' changes on switching also miss our mark. Eight are a mean of 0.7 eV (130%) from measured ones, which is worse than guessing no change. SrRuO₃'s screening length on BaTiO₃ is 2.1 and 3.4 times two measured ones. An electrode twice as thick moved two stacks' changes by 0.05 eV (14 and 10%). Faces of nearly the same energy can have very different barriers, and the search can miss a lower one. Between HfO₂, Hf₀.₅Zr₀.₅O₂ and ZrO₂ on one electrode, beyond the usual shift between those films, 30% of the barriers differed by over 0.25 eV (14% of their mean), and the worst by 2.5 eV, which can reverse the change on switching. So such a difference may come from the face that was found, and not from the film or electrode."], "members": [{"member": "AlN", "note": "Its cell has 25 Å², with an electrode strained by up to 4%. The film is reconstructed at the face that the polarisation points towards, which can move a barrier by several tenths of an eV. It has doubts on a distorted electrode.", "r²SCAN+rVV10": 0.98}, {"member": "Al₀.₆₇Sc₀.₃₃N", "note": "Its cell has 28 Å², with an electrode strained by up to 6%.", "r²SCAN+rVV10": 1.0}]}, {"quantity": "the downward polarisation in the film's middle, as a share of the bulk's at the same strain, after relaxing from the downward state", "methods_and_checks": ["Each is a shorted, periodic stack at 0 K, relaxed in r²SCAN+rVV10 in VASP from one domain, with interfaces that the learned potential PET-MAD proposed. The other methods are single points on that structure. The electrodes are strained onto the film, by amounts and in cells that can differ between members. An alloy is one ordered arrangement. A stack with an electrode of pure Fe, Co or Ni has collinear spin, and any other has no spin, even if it's magnetic. The barriers' changes on switching also miss our mark. Eight are a mean of 0.7 eV (130%) from measured ones, which is worse than guessing no change. SrRuO₃'s screening length on BaTiO₃ is 2.1 and 3.4 times two measured ones. An electrode twice as thick moved two stacks' changes by 0.05 eV (14 and 10%). Faces of nearly the same energy can have very different barriers, and the search can miss a lower one. Between HfO₂, Hf₀.₅Zr₀.₅O₂ and ZrO₂ on one electrode, beyond the usual shift between those films, 30% of the barriers differed by over 0.25 eV (14% of their mean), and the worst by 2.5 eV, which can reverse the change on switching. So such a difference may come from the face that was found, and not from the film or electrode."], "members": [{"member": "AlN", "note": "Its cell has 25 Å², with an electrode strained by up to 4%. The film is reconstructed at the face that the polarisation points towards, which can move a barrier by several tenths of an eV. It has doubts on a distorted electrode.", "r²SCAN+rVV10": 1.02}, {"member": "Al₀.₆₇Sc₀.₃₃N", "note": "Its cell has 28 Å², with an electrode strained by up to 6%.", "r²SCAN+rVV10": 1.07}]}, {"quantity": "the top electrode's electron barrier with the polarisation pointing away from it, less that with it pointing towards it, in eV", "methods_and_checks": ["Each is a shorted, periodic stack at 0 K, relaxed in r²SCAN+rVV10 in VASP from one domain, with interfaces that the learned potential PET-MAD proposed. The other methods are single points on that structure. The electrodes are strained onto the film, by amounts and in cells that can differ between members. An alloy is one ordered arrangement. A stack with an electrode of pure Fe, Co or Ni has collinear spin, and any other has no spin, even if it's magnetic. A barrier is the distance from the Fermi level to the film's band edge, extrapolated to its outermost cations along the straight line of the electrostatic potential at its middle's atoms, whose slope is the field. In a polar (001) fluorite that line is fitted with a tail from each face, which falls to 31% a plane, so its field is the one that the middle would have without the faces' distortions. A cubic electrode on a perovskite starts from one registry in both polarities, and otherwise each polarity has its own lowest interfaces. A change in their bonding can outweigh the imperfect screening, and reverse the sign. The barriers' changes on switching also miss our mark. Eight are a mean of 0.7 eV (130%) from measured ones, which is worse than guessing no change. SrRuO₃'s screening length on BaTiO₃ is 2.1 and 3.4 times two measured ones. An electrode twice as thick moved two stacks' changes by 0.05 eV (14 and 10%). Faces of nearly the same energy can have very different barriers, and the search can miss a lower one. Between HfO₂, Hf₀.₅Zr₀.₅O₂ and ZrO₂ on one electrode, beyond the usual shift between those films, 30% of the barriers differed by over 0.25 eV (14% of their mean), and the worst by 2.5 eV, which can reverse the change on switching. So such a difference may come from the face that was found, and not from the film or electrode."], "members": [{"member": "AlN", "note": "Its cell has 25 Å², with an electrode strained by up to 4%. The film is reconstructed at the face that the polarisation points towards, which can move a barrier by several tenths of an eV. It has doubts on a distorted electrode.", "r²SCAN+rVV10": -0.43, "PBEsol": -0.32, "LDA": -0.29, "RPBE": -0.37, "TASK": -0.61}, {"member": "Al₀.₆₇Sc₀.₃₃N", "note": "Its cell has 28 Å², with an electrode strained by up to 6%.", "r²SCAN+rVV10": -1.04, "PBEsol": -0.9, "LDA": -0.88, "RPBE": -0.94, "TASK": -1.16}], "agreement": {"margin": 0.05, "all methods": {"on_each_member's_sign": {"agree": 2, "disagree": 0}, "on_each_pair's_order": {"agree": 1, "disagree": 0}}, "PBEsol against r²SCAN+rVV10": {"on_each_member's_sign": {"agree": 2, "disagree": 0}, "on_each_pair's_order": {"agree": 1, "disagree": 0}, "mean_difference": 0.125, "mean_absolute_difference_as_percent_of_the_mean_size": 17.0, "mean_absolute_difference_in_changes_between_members_as_percent_of_their_mean_size": 4.9}, "LDA against r²SCAN+rVV10": {"on_each_member's_sign": {"agree": 2, "disagree": 0}, "on_each_pair's_order": {"agree": 1, "disagree": 0}, "mean_difference": 0.15, "mean_absolute_difference_as_percent_of_the_mean_size": 20.4, "mean_absolute_difference_in_changes_between_members_as_percent_of_their_mean_size": 3.3}, "RPBE against r²SCAN+rVV10": {"on_each_member's_sign": {"agree": 2, "disagree": 0}, "on_each_pair's_order": {"agree": 1, "disagree": 0}, "mean_difference": 0.08, "mean_absolute_difference_as_percent_of_the_mean_size": 10.9, "mean_absolute_difference_in_changes_between_members_as_percent_of_their_mean_size": 6.6}, "TASK against r²SCAN+rVV10": {"on_each_member's_sign": {"agree": 2, "disagree": 0}, "on_each_pair's_order": {"agree": 1, "disagree": 0}, "mean_difference": -0.15, "mean_absolute_difference_as_percent_of_the_mean_size": 20.4, "mean_absolute_difference_in_changes_between_members_as_percent_of_their_mean_size": 9.8}}}, {"quantity": "the top electrode's effective screening length, in Å", "methods_and_checks": ["Each is a shorted, periodic stack at 0 K, relaxed in r²SCAN+rVV10 in VASP from one domain, with interfaces that the learned potential PET-MAD proposed. The other methods are single points on that structure. The electrodes are strained onto the film, by amounts and in cells that can differ between members. An alloy is one ordered arrangement. A stack with an electrode of pure Fe, Co or Ni has collinear spin, and any other has no spin, even if it's magnetic. A barrier is the distance from the Fermi level to the film's band edge, extrapolated to its outermost cations along the straight line of the electrostatic potential at its middle's atoms, whose slope is the field. In a polar (001) fluorite that line is fitted with a tail from each face, which falls to 31% a plane, so its field is the one that the middle would have without the faces' distortions. The effective screening length is ε₀ times the barrier's change on switching, over the displacement field's. A cubic electrode on a perovskite starts from one registry in both polarities, and otherwise each polarity has its own lowest interfaces. A change in their bonding can outweigh the imperfect screening, and reverse the sign. The barriers' changes on switching also miss our mark. Eight are a mean of 0.7 eV (130%) from measured ones, which is worse than guessing no change. SrRuO₃'s screening length on BaTiO₃ is 2.1 and 3.4 times two measured ones. An electrode twice as thick moved two stacks' changes by 0.05 eV (14 and 10%). Faces of nearly the same energy can have very different barriers, and the search can miss a lower one. Between HfO₂, Hf₀.₅Zr₀.₅O₂ and ZrO₂ on one electrode, beyond the usual shift between those films, 30% of the barriers differed by over 0.25 eV (14% of their mean), and the worst by 2.5 eV, which can reverse the change on switching. So such a difference may come from the face that was found, and not from the film or electrode."], "members": [{"member": "AlN", "note": "Its cell has 25 Å², with an electrode strained by up to 4%. The film is reconstructed at the face that the polarisation points towards, which can move a barrier by several tenths of an eV. It has doubts on a distorted electrode.", "r²SCAN+rVV10": -0.014}, {"member": "Al₀.₆₇Sc₀.₃₃N", "note": "Its cell has 28 Å², with an electrode strained by up to 6%.", "r²SCAN+rVV10": -0.041}]}, {"quantity": "the built-in voltage, as the top's electron barrier less the bottom's at no displacement field, in V", "methods_and_checks": ["Each is a shorted, periodic stack at 0 K, relaxed in r²SCAN+rVV10 in VASP from one domain, with interfaces that the learned potential PET-MAD proposed. The other methods are single points on that structure. The electrodes are strained onto the film, by amounts and in cells that can differ between members. An alloy is one ordered arrangement. A stack with an electrode of pure Fe, Co or Ni has collinear spin, and any other has no spin, even if it's magnetic. A barrier is the distance from the Fermi level to the film's band edge, extrapolated to its outermost cations along the straight line of the electrostatic potential at its middle's atoms, whose slope is the field. In a polar (001) fluorite that line is fitted with a tail from each face, which falls to 31% a plane, so its field is the one that the middle would have without the faces' distortions. The four built-in voltages that we checked against measurements were a mean of 1.3 V (about 190%) off, and two had the wrong sign. Faces of nearly the same energy can have very different barriers, and the search can miss a lower one. Between HfO₂, Hf₀.₅Zr₀.₅O₂ and ZrO₂ on one electrode, beyond the usual shift between those films, 30% of the barriers differed by over 0.25 eV (14% of their mean), and the worst by 2.5 eV, which can reverse the change on switching. So such a difference may come from the face that was found, and not from the film or electrode."], "members": [{"member": "AlN", "note": "Its cell has 25 Å², with an electrode strained by up to 4%. The film is reconstructed at the face that the polarisation points towards, which can move a barrier by several tenths of an eV. It has doubts on a distorted electrode.", "r²SCAN+rVV10": -1.11, "PBEsol": -0.97, "LDA": -0.97, "RPBE": -0.98, "TASK": -1.3}, {"member": "Al₀.₆₇Sc₀.₃₃N", "note": "Its cell has 28 Å², with an electrode strained by up to 6%.", "r²SCAN+rVV10": -0.8, "PBEsol": -0.73, "LDA": -0.73, "RPBE": -0.73, "TASK": -0.97}], "agreement": {"margin": 0.05, "all methods": {"on_each_member's_sign": {"agree": 2, "disagree": 0}, "on_each_pair's_order": {"agree": 1, "disagree": 0}}, "PBEsol against r²SCAN+rVV10": {"on_each_member's_sign": {"agree": 2, "disagree": 0}, "on_each_pair's_order": {"agree": 1, "disagree": 0}, "mean_difference": 0.105, "mean_absolute_difference_as_percent_of_the_mean_size": 11.0, "mean_absolute_difference_in_changes_between_members_as_percent_of_their_mean_size": 22.6}, "LDA against r²SCAN+rVV10": {"on_each_member's_sign": {"agree": 2, "disagree": 0}, "on_each_pair's_order": {"agree": 1, "disagree": 0}, "mean_difference": 0.105, "mean_absolute_difference_as_percent_of_the_mean_size": 11.0, "mean_absolute_difference_in_changes_between_members_as_percent_of_their_mean_size": 22.6}, "RPBE against r²SCAN+rVV10": {"on_each_member's_sign": {"agree": 2, "disagree": 0}, "on_each_pair's_order": {"agree": 1, "disagree": 0}, "mean_difference": 0.1, "mean_absolute_difference_as_percent_of_the_mean_size": 10.5, "mean_absolute_difference_in_changes_between_members_as_percent_of_their_mean_size": 19.4}, "TASK against r²SCAN+rVV10": {"on_each_member's_sign": {"agree": 2, "disagree": 0}, "on_each_pair's_order": {"agree": 1, "disagree": 0}, "mean_difference": -0.18, "mean_absolute_difference_as_percent_of_the_mean_size": 18.8, "mean_absolute_difference_in_changes_between_members_as_percent_of_their_mean_size": 6.5}}}, {"quantity": "the energy polarised upwards less downwards, in J/m²", "methods_and_checks": ["Each is a shorted, periodic stack at 0 K, relaxed in r²SCAN+rVV10 in VASP from one domain, with interfaces that the learned potential PET-MAD proposed. The other methods are single points on that structure. The electrodes are strained onto the film, by amounts and in cells that can differ between members. An alloy is one ordered arrangement. A stack with an electrode of pure Fe, Co or Ni has collinear spin, and any other has no spin, even if it's magnetic. These energies have no measured values to be checked against. Faces of nearly the same energy can have very different barriers, and the search can miss a lower one. Between HfO₂, Hf₀.₅Zr₀.₅O₂ and ZrO₂ on one electrode, beyond the usual shift between those films, 30% of the barriers differed by over 0.25 eV (14% of their mean), and the worst by 2.5 eV, which can reverse the change on switching. So such a difference may come from the face that was found, and not from the film or electrode."], "members": [{"member": "AlN", "note": "Its cell has 25 Å², with an electrode strained by up to 4%. The film is reconstructed at the face that the polarisation points towards, which can move a barrier by several tenths of an eV. It has doubts on a distorted electrode.", "r²SCAN+rVV10": 3.23, "PBEsol": 3.16, "LDA": 3.26, "RPBE": 3.13}, {"member": "Al₀.₆₇Sc₀.₃₃N", "note": "Its cell has 28 Å², with an electrode strained by up to 6%.", "r²SCAN+rVV10": 2.9, "PBEsol": 2.94, "LDA": 3.02, "RPBE": 2.86}], "agreement": {"margin": 0.03, "all methods": {"on_each_member's_sign": {"agree": 2, "disagree": 0}, "on_each_pair's_order": {"agree": 1, "disagree": 0}}, "PBEsol against r²SCAN+rVV10": {"on_each_member's_sign": {"agree": 2, "disagree": 0}, "on_each_pair's_order": {"agree": 1, "disagree": 0}, "mean_difference": -0.015, "mean_absolute_difference_as_percent_of_the_mean_size": 1.8, "mean_absolute_difference_in_changes_between_members_as_percent_of_their_mean_size": 33.3}, "LDA against r²SCAN+rVV10": {"on_each_member's_sign": {"agree": 2, "disagree": 0}, "on_each_pair's_order": {"agree": 1, "disagree": 0}, "mean_difference": 0.075, "mean_absolute_difference_as_percent_of_the_mean_size": 2.4, "mean_absolute_difference_in_changes_between_members_as_percent_of_their_mean_size": 27.3}, "RPBE against r²SCAN+rVV10": {"on_each_member's_sign": {"agree": 2, "disagree": 0}, "on_each_pair's_order": {"agree": 1, "disagree": 0}, "mean_difference": -0.07, "mean_absolute_difference_as_percent_of_the_mean_size": 2.3, "mean_absolute_difference_in_changes_between_members_as_percent_of_their_mean_size": 18.2}}}]}